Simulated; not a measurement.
{"formula": "NaZnHP2O7", "space_group": "P-1", "property": "effective masses", "method": {"name": "r²SCAN without spin–orbit coupling or phonons, as the bare bands' conductivity masses, averaged over each edge's carriers at 300 K", "program": "The DFT code and BoltzTraP2 26.3.1", "known_error": "We have no test on bands as narrow as its holes', whose masses depend strongly on the functional, and whose real carriers often hop as small polarons, while in our tests the electrons' masses of 12 semiconductors were 8% off HSE06's."}, "notes": ["A carrier's mass is the harmonic mean over directions.", "The distance to the next band is the least at one k-point, among the states within 0.1 eV of the edge.", "Coordinates of k are in the reciprocal axes of the conventional cell.", "The remaining notes are on the crystal's structure and ground state.", "The gap in r²SCAN is typically 20 to 30% too narrow, by our tests."], "structure": {"cell": {"a": 6.483, "b": 6.523, "c": 6.687, "alpha": 66.48, "beta": 83.99, "gamma": 87.51}, "sites": [["Na", "2i", 0.159, 0.3118, 0.239], ["Zn", "2i", 0.3528, 0.7177, 0.3769], ["H", "2i", 0.2143, 0.5772, 0.7972], ["P", "2i", 0.1412, 0.2615, 0.7196], ["P", "2i", 0.3784, 0.8352, 0.8647], ["O", "2i", 0.0372, 0.7648, 0.3968], ["O", "2i", 0.0903, 0.3829, 0.8708], ["O", "2i", 0.2094, 0.0149, 0.8777], ["O", "2i", 0.2943, 0.7292, 0.7162], ["O", "2i", 0.3303, 0.3648, 0.554], ["O", "2i", 0.3823, 0.6626, 0.0948], ["O", "2i", 0.4207, 0.048, 0.2477]], "relaxed_in": "r²SCAN", "starting_structure": "a measured one from the Crystallography Open Database"}, "values": {"electron_mass_mₑ": 0.49, "electron_masses_by_direction_mₑ": {"at 24° from [11−1]": 0.46, "at 25° from [1−11]": 0.48, "at 14° from [1−1−1]": 0.54}, "electron_density_of_states_mass_mₑ": 0.49, "effective_density_of_conduction_states_at_300_K_per_cm3": 8.5e+18, "conduction_bottom_at": "Γ", "distance_to_the_next_conduction_band_eV": 2.23, "hole_mass_mₑ": 5.2, "hole_masses_by_direction_mₑ": {"at 10° from a": 2.1, "at 16° from c": 14, "at 5° from the normal to the ac plane": 36}, "hole_density_of_states_mass_mₑ": 9.2, "effective_density_of_valence_states_at_300_K_per_cm3": 7e+20, "valence_top_at": "near k = (0.54, 0.23, 0.46)", "distance_to_the_next_valence_band_eV": 0.0}, "ground_state": {"method": "r²SCAN", "program": "dft", "energy_above_hull_meV_per_atom": 0, "magnetic_order": "none"}, "run_times": {"this_property": ["r²SCAN single point with band energies, 6 runs (24 atoms, 48 k-points): from 6 s (bands at 1 k-point) to 29 s (bands at 320 k-points) on 16 vCPUs (AMD EPYC), summing to 2.0 min.", "BoltzTraP2, band interpolation and Boltzmann transport (24 atoms, 6 bands, 650 irreducible k-points): 10 s on 4 vCPUs (AMD EPYC).", "Together these used 33 vCPU-minutes."]}}